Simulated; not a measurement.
{"formula": "YCuZn", "space_group": "C2/m", "property": "optical response and colour of a metal", "method": {"name": "r²SCAN", "program": "dft", "known_error": "In our tests on 21 metals, its reflectance near 633 nm missed the measured one by 4 percentage points in the median, but by 19 to 28 in copper, TiN and AuAl₂, and in an earlier test by 38 in VN."}, "notes": ["The spectrum is that of independent particles, without local fields or spin–orbit coupling. The free electrons' damping isn't calculated, but taken as 0.1 eV. The transitions between bands are smeared by 0.1 eV, and their lifetimes, which would smooth peaks and dips, are left out.", "A reflectance is a flat surface's at normal incidence, and the colour is that of its mirror reflection in daylight. They and ε are means over polarisations. The film is free-standing and has that mean ε, and the sunlight is AM1.5G. The sphere is far smaller than the wavelength, and a value for a range is a mean over photon energy.", "r²SCAN puts the filled d bands of Cu too high, so any transitions from them begin too low, in a true metal by some tenths of an eV.", "The lowest plasmon is taken as the first energy at which ε₁ rises through zero with an ε₂ under 2, or under 5 if that zero is sharp. The strongest peak of energy loss can lie far higher. Over 8 eV ε₁ often grazes zero, so the plasmon can be many eV wide, and another zero could have counted. Its energy hasn't been tested against measurement."], "structure": {"cell": {"a": 9.69, "b": 4.35, "c": 6.935, "beta": 130.47}, "sites": [["Y", "4i", 0.0487, 0, 0.2981], ["Cu", "4i", 0.3417, 0, 0.2914], ["Zn", "4i", 0.3289, 0, 0.8911]], "relaxed_in": "r²SCAN", "starting_structure": "a calculated one from the Alexandria database"}, "values": {"unscreened_plasma_energy_of_free_electrons_eV": 4.18, "least_unscreened_plasma_energy_over_polarisations_eV": 3.31, "polarisation_of_plasmon_and_onset": "in the direction in which the crystal conducts best", "lowest_plasmon_eV": 12.9, "interband_onset_eV": null, "reflectance_percent": {"450 nm": 44, "550 nm": 56, "633 nm": 64, "650 nm": 65}, "permittivity_at_633_nm": {"ε1": -7.9, "ε2": 13}, "interband_ε2": {"0.5 eV": 90, "0.75 eV": 60, "1 eV": 42, "1.25 eV": 31, "1.5 eV": 20, "2 eV": 13, "3 eV": 8.0, "5 eV": 5.8}, "plasmonic_quality_−ε1/ε2_at_633_nm": 0.59, "colour_CIELAB": {"L*": 80, "a*": 2, "b*": 12, "C*": 12}, "sunlight_absorbed_by_an_opaque_piece_percent": 34, "daylight_through_a_10_nm_film_percent": 34, "width_of_hyperbolic_range_eV": 0.0, "absorption_of_a_small_sphere_in_water_um2_per_um3": {"400 to 700 nm": 26, "700 to 1350 nm": 4.4}, "mean_interband_ε2_from_800_to_2500_nm": 45}, "ground_state": {"method": "r²SCAN", "program": "dft", "energy_above_hull_meV_per_atom": 6, "magnetic_order": "none"}, "notes_on_the_results": {"notes": ["The free electrons' plasma energy is 4.18 eV (4.8 along b, 4.3 at 3° from c and 3.3 nearly perpendicular to the bc plane). The plasmon is given for light polarised in the direction in which the crystal conducts best. That polarisation's ε₁ first rises through zero at 2.71 eV, but with an ε₂ of 6.3 that is too damped to count as a plasmon. The lowest zero that is sharp, or has little loss, is the plasmon at 12.90 eV.", "For light polarised in the direction in which the crystal conducts best, the ε₂ of the transitions between bands is already over 1 at 0.3 eV, the lowest energy that is looked at, so no onset is given. A clear window, in which it stays under 1 just above the plasmon, is looked for only where the plasmon lies under 5 eV.", "At 633 nm, depending on the polarisation, the reflectance runs from 62 to 65%, a contrast of 3 points.", "The absorption of a small sphere of it in water has no strong, clear peak between 0.5 and 5 eV, but rises to 84 μm² per μm³ by 5 eV. The sphere's plasmon needs ε₁ near −3.5 and a small ε₂.", "From 2.71 eV to 4.44 eV, ε₁ is negative for one polarisation and positive for another, and that is the widest of several such stretches. But to count as hyperbolic it has to be larger in size than ε₂ in both, and no such range is 0.05 eV wide. Within that stretch it comes nearest at 4.16 eV, where ε is −3.2 + 7.0i at 4° from a and 1.8 + 8.0i along b."]}, "run_times": {"this_property": ["r²SCAN single point with independent-particle optics (6 atoms, 560 k-points, 280-point k-mesh for the optics, 86 bands, k·p interpolation between the k-points): 88 s on 4 vCPUs (AMD EPYC)."]}}